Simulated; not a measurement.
{"material": "amorphous SiO₂/largely crystalline HfO₂ with an oxide layer of 50% V and 50% Y, at 3.6×10¹⁴ cations/cm²", "family": "thinner and thicker dipole layers between amorphous silica and largely crystalline hafnia", "design": {"dopant": "V", "codopant": "Y", "share": 50, "cations": 4}, "added_cations_1e14_per_cm2": {"V": 1.81, "Y": 1.81}, "method": "Learned potentials made this structure. NEP89 quenched the two films, and PET-MAD relaxed them, and then, with every mass set to 25 u, melted the middle of the stack at 5000 K, held it at 3200 K for 4.5 ps, cooled it to 1400 K in 9 ps and then to 100 K, and relaxed it. r²SCAN at 500 eV (PAW, Γ point, dipole correction) then relaxed it for up to 12 steps, towards 0.12 eV/Å. Atoms tagged 0 stayed where the potentials put them, and those tagged 2 moved as one body. The undoped stacks' and crystalline oxides' values were calculated beforehand in the DFT code, with the same PAW files. A threshold shift is the vacuum step of a blank, which is the same stack with a layer of HfO₂, less this stack's. The blank's layer has as many cations as this one. What HSE06 adds to the blank is taken from a blank with eight. No cell was tested for whether bonds still join the silica to the hafnia.", "check_against_measurements": "At this dose the method failed its check. With La, Al and Y, mean shifts from the blank were 0.165 V off, where predicting no shift gives 0.166, though the three came out in the measured order. From the stack with no layer, which wasn't the check's zero, they were 0.05 V off. The measured values were interpolated or scaled from other doses, and the other elements and quantities are unchecked at this one. No measured shift was compared for V. Measured with Y alone, in other stacks: −0.14 V for 0.1 nm of its oxide, and −0.22 V for 0.7 nm (Zheng et al., IEEE Transactions on Electron Devices, 2022).", "limits": "There is no silicon channel, gate metal or fixed charge, and the layer was put at the interface by hand. The potentials have no explicit long-range electrostatics. PET-MAD's energies favour large dipoles more than r²SCAN's do, so it probably exaggerates differences between layers. The slab's free faces can set its gap. The melt's height is fixed by an assumed volume for each oxide, which the added thickness mostly repeats.", "note": "This is one small glass. Its step scatters from glass to glass by 0.6 to 1.2 V, depending on the layer, so only the mean of many is a prediction. A state's shares are as the DFT code divides it among the atoms, and another division would give other shares.", "zero_of_the_shifts": "The blank only adds HfO₂ to HfO₂, which should shift nothing, yet its vacuum step lies 0.21 ± 0.05 V from that of the stack with no layer, for an unknown cause. So the zero of these shifts is unsure by about that much, and those from the blank were mostly more negative than the measured ones. This layer's mean shift is negative from the blank and positive from the stack with no layer, so the calculation doesn't show which way it moves a threshold.", "threshold_shift_of_all_cells_V": {"mean": -0.202, "standard_error": 0.075, "cells": 128, "mean_from_the_stack_with_no_layer": 0.011}, "r2SCAN": {"vacuum_step_hafnia_less_silica_eV": -0.435, "slab_gap_eV": 1.96, "highest_filled_state_shares": {"O": 0.95, "Si": 0.0, "Hf": 0.05, "V": 0.0, "Y": 0.0}, "lowest_empty_state_shares": {"O": 0.24, "Si": 0.0, "Hf": 0.03, "V": 0.73, "Y": 0.0}, "threshold_shift_V": -0.224, "largest_force_left_eV_per_angstrom": 0.096, "dopants": {"V": {"effective_coordination_number": 4.31, "oxygen_bond_angstrom": 1.75, "share_of_its_oxygens_on_Si": 0.11, "share_of_its_oxygens_on_Hf": 0.78}, "Y": {"effective_coordination_number": 4.09, "oxygen_bond_angstrom": 2.159, "share_of_its_oxygens_on_Si": 0.44, "share_of_its_oxygens_on_Hf": 0.56}}, "Si_O_Si_bridges": 44, "oxygens_on_one_Si": 8, "O_O_bonds": 0}, "structure_from_the_learned_potentials": {"cell_angstrom": [10.5, 10.5, 28.0], "elements": "O O Si O O Si O O O O Si Si O Si O O Si Si Si O Si O O O Si Si O O O O Si Si O O O O Si O O O O O Si O Si Si O Si O O O O Si O O O O O O O O Si O Si Si Si O O Si O O O O O Hf O O O O O O Hf Hf Hf Hf O Hf Hf O O O O O O O Hf O Hf O O O O O O Hf O Hf Hf O O Hf O Hf O O O O O Hf Hf Hf O O Hf O O O Hf O O O Hf Hf O O Hf O O O O Hf Hf O O O V O O O O O O O Y V Y", "tags": "100111001101111001110010100101000110100000010100001100010110011111110101211221212111122111112222212112211222112221221111111122221112212212112222111111111111", "positions_angstrom": [[8.873, 7.589, 10.763], [4.109, 6.675, 7.373], [1.584, 4.051, 7.897], [9.399, 9.889, 12.024], [6.311, 6.662, 11.056], [8.585, 4.809, 13.263], [2.352, 7.379, 5.62], [8.678, 5.124, 7.514], [10.246, 1.868, 11.084], [8.661, 3.234, 9.58], [1.629, 8.667, 6.341], [7.579, 7.363, 11.752], [2.854, 8.882, 14.009], [1.792, 8.661, 9.522], [4.25, 0.536, 17.264], [1.655, 8.47, 7.967], [7.398, 9.168, 8.43], [1.314, 1.634, 11.432], [7.911, 10.334, 12.463], [0.567, 9.721, 15.057], [3.836, 0.393, 6.198], [2.869, 3.189, 7.429], [3.042, 9.629, 9.798], [0.127, 3.354, 7.732], [2.348, 5.679, 10.444], [7.943, 5.652, 6.15], [7.91, 9.407, 5.33], [0.374, 9.287, 10.014], [6.96, 10.434, 7.509], [1.965, 7.2, 10.127], [5.672, 6.67, 7.793], [6.789, 10.482, 5.889], [5.194, 10.15, 5.648], [2.189, 1.538, 10.051], [4.736, 2.662, 13.882], [5.534, 3.272, 6.555], [9.399, 9.11, 10.576], [0.074, 8.82, 5.853], [6.182, 8.06, 8.489], [6.534, 6.389, 6.462], [7.602, 4.289, 5.277], [2.514, 9.981, 5.946], [3.943, 3.288, 6.199], [4.72, 1.116, 10.397], [9.007, 8.393, 6.055], [7.215, 10.488, 15.463], [3.984, 0.674, 7.804], [2.973, 6.073, 6.367], [8.116, 2.613, 7.18], [3.692, 1.853, 5.444], [1.295, 0.921, 17.213], [1.754, 4.519, 9.472], [9.042, 3.619, 8.028], [3.614, 4.779, 5.545], [7.008, 1.477, 5.244], [3.945, 5.602, 10.552], [8.846, 6.849, 5.503], [1.625, 5.497, 11.887], [1.518, 0.323, 12.376], [8.65, 8.45, 7.654], [5.913, 5.393, 8.761], [3.528, 0.657, 9.447], [7.69, 1.268, 11.502], [8.777, 2.515, 11.028], [1.209, 4.428, 13.0], [5.546, 5.382, 10.369], [7.109, 8.888, 12.282], [5.926, 3.997, 11.018], [7.038, 2.917, 6.014], [8.132, 9.764, 9.746], [1.665, 5.462, 7.118], [6.872, 1.172, 16.599], [0.482, 5.927, 22.749], [6.118, 4.16, 17.17], [10.406, 5.834, 17.448], [8.122, 7.668, 20.741], [5.402, 0.673, 20.936], [1.572, 6.71, 16.622], [8.166, 2.416, 22.695], [3.969, 9.269, 19.076], [0.476, 2.427, 22.754], [5.278, 9.103, 17.226], [2.623, 7.454, 18.505], [6.602, 5.605, 15.903], [3.18, 2.974, 14.883], [0.475, 9.43, 22.756], [6.874, 4.168, 22.322], [7.923, 7.658, 18.561], [9.283, 9.579, 19.007], [0.695, 3.775, 17.166], [1.642, 2.924, 12.458], [6.67, 7.444, 16.886], [8.122, 4.165, 20.737], [8.166, 9.413, 22.701], [5.401, 4.173, 20.932], [1.624, 7.678, 22.327], [0.152, 0.675, 20.938], [2.733, 0.424, 18.614], [2.872, 7.684, 20.74], [4.033, 2.458, 19.1], [8.416, 3.631, 12.135], [8.122, 0.664, 20.742], [5.401, 7.676, 20.934], [1.381, 5.752, 18.902], [5.317, 2.329, 17.501], [0.149, 7.677, 20.94], [4.286, 2.423, 21.221], [6.872, 7.668, 22.325], [8.557, 5.043, 16.959], [6.766, 2.375, 18.907], [1.622, 0.678, 22.33], [8.171, 5.912, 22.695], [9.537, 2.422, 21.224], [6.769, 9.497, 18.569], [5.725, 2.421, 22.749], [2.918, 9.429, 22.7], [3.888, 5.793, 19.0], [2.48, 1.12, 14.768], [7.659, 4.405, 18.692], [10.308, 9.668, 17.04], [2.705, 4.196, 18.656], [1.503, 2.353, 19.157], [5.842, 9.65, 15.401], [7.967, 0.714, 18.582], [2.873, 4.176, 20.736], [2.923, 5.928, 22.691], [2.92, 2.431, 22.698], [9.539, 5.922, 21.223], [9.61, 7.687, 17.284], [2.19, 4.658, 14.282], [9.367, 2.581, 19.073], [9.535, 9.424, 21.227], [6.871, 0.668, 22.327], [8.467, 9.694, 16.055], [5.729, 5.921, 22.746], [4.29, 5.924, 21.218], [9.291, 5.905, 19.163], [0.151, 4.172, 20.938], [1.51, 9.199, 18.286], [9.492, 1.079, 17.269], [1.627, 4.175, 22.325], [4.285, 9.425, 21.225], [5.724, 9.421, 22.753], [2.872, 0.682, 20.743], [6.774, 6.06, 19.074], [1.832, 10.204, 14.045], [10.209, 4.696, 13.536], [8.21, 6.345, 12.836], [3.553, 3.395, 16.785], [4.884, 5.81, 15.037], [7.611, 4.565, 14.485], [3.829, 7.814, 16.898], [7.535, 0.483, 13.895], [3.064, 6.859, 15.071], [0.29, 2.285, 17.935], [5.616, 2.22, 11.97]]}, "structure_after_r2SCAN": {"cell_angstrom": [10.5, 10.5, 28.0], "elements": "O O Si O O Si O O O O Si Si O Si O O Si Si Si O Si O O O Si Si O O O O Si Si O O O O Si O O O O O Si O Si Si O Si O O O O Si O O O O O O O O Si O Si Si Si O O Si O O O O O Hf O O O O O O Hf Hf Hf Hf O Hf Hf O O O O O O O Hf O Hf O O O O O O Hf O Hf Hf O O Hf O Hf O O O O O Hf Hf Hf O O Hf O O O Hf O O O Hf Hf O O Hf O O O O Hf Hf O O O V O O O O O O O Y V Y", "tags": "100111001101111001110010100101000110100000010100001100010110011111110101211221212111122111112222212112211222112221221111111122221112212212112222111111111111", "positions_angstrom": [[8.944, 7.517, 10.639], [4.109, 6.675, 7.373], [1.584, 4.051, 7.897], [9.517, 9.766, 11.974], [6.412, 6.566, 11.071], [8.753, 4.703, 13.172], [2.352, 7.379, 5.62], [8.678, 5.124, 7.514], [10.351, 1.725, 10.969], [8.702, 3.151, 9.551], [1.629, 8.667, 6.341], [7.714, 7.257, 11.702], [3.116, 8.596, 13.747], [1.836, 8.616, 9.52], [4.478, 0.012, 17.091], [1.655, 8.47, 7.967], [7.398, 9.168, 8.43], [1.4, 1.465, 11.386], [8.042, 10.205, 12.428], [0.833, 9.276, 14.876], [3.836, 0.393, 6.198], [2.869, 3.189, 7.429], [3.126, 9.534, 9.779], [0.127, 3.354, 7.732], [2.394, 5.647, 10.455], [7.943, 5.652, 6.15], [7.91, 9.407, 5.33], [0.426, 9.288, 9.952], [6.96, 10.434, 7.509], [1.936, 7.155, 10.157], [5.672, 6.67, 7.793], [6.789, 10.482, 5.889], [5.194, 10.15, 5.648], [2.299, 1.459, 10.023], [4.863, 2.378, 13.796], [5.534, 3.272, 6.555], [9.462, 9.046, 10.503], [0.074, 8.82, 5.853], [6.182, 8.06, 8.489], [6.534, 6.389, 6.462], [7.602, 4.289, 5.277], [2.514, 9.981, 5.946], [3.943, 3.288, 6.199], [4.843, 0.977, 10.347], [9.007, 8.393, 6.055], [7.466, 9.999, 15.344], [3.984, 0.674, 7.804], [2.973, 6.073, 6.367], [8.116, 2.613, 7.18], [3.692, 1.853, 5.444], [1.546, 0.377, 17.051], [1.796, 4.504, 9.467], [9.042, 3.619, 8.028], [3.614, 4.779, 5.545], [7.008, 1.477, 5.244], [3.994, 5.645, 10.546], [8.846, 6.849, 5.503], [1.76, 5.361, 11.92], [1.624, 0.124, 12.266], [8.65, 8.45, 7.654], [5.913, 5.393, 8.761], [3.606, 0.567, 9.439], [7.821, 1.173, 11.511], [8.899, 2.396, 10.97], [1.34, 4.243, 12.988], [5.583, 5.347, 10.368], [7.236, 8.769, 12.231], [5.929, 3.941, 10.986], [7.038, 2.917, 6.014], [8.172, 9.741, 9.732], [1.665, 5.462, 7.118], [7.118, 0.6, 16.541], [0.748, 5.365, 22.576], [6.374, 3.584, 17.014], [10.648, 5.307, 17.241], [8.388, 7.106, 20.567], [5.668, 0.11, 20.762], [1.811, 6.263, 16.442], [8.432, 1.854, 22.521], [4.225, 8.74, 18.912], [0.743, 1.865, 22.581], [5.539, 8.632, 17.088], [2.879, 6.926, 18.325], [6.726, 5.158, 15.863], [3.314, 2.659, 14.801], [0.741, 8.867, 22.582], [7.14, 3.605, 22.148], [8.182, 7.126, 18.404], [9.544, 9.024, 18.825], [0.948, 3.212, 16.946], [1.709, 2.739, 12.417], [6.9, 6.984, 16.752], [8.388, 3.603, 20.563], [8.432, 8.851, 22.527], [5.667, 3.61, 20.758], [1.89, 7.116, 22.153], [0.418, 0.113, 20.765], [2.981, -0.109, 18.454], [3.138, 7.122, 20.566], [4.277, 1.886, 18.946], [8.6, 3.558, 12.026], [8.388, 0.102, 20.569], [5.667, 7.114, 20.76], [1.634, 5.21, 18.682], [5.56, 1.79, 17.377], [0.416, 7.115, 20.766], [4.552, 1.861, 21.048], [7.139, 7.106, 22.151], [8.817, 4.48, 16.767], [7.016, 1.829, 18.781], [1.888, 0.115, 22.156], [8.437, 5.35, 22.522], [9.803, 1.86, 21.05], [7.029, 8.966, 18.445], [5.991, 1.859, 22.576], [3.184, 8.867, 22.526], [4.144, 5.254, 18.819], [2.671, 0.774, 14.644], [7.942, 3.831, 18.51], [10.562, 9.122, 16.867], [2.946, 3.667, 18.509], [1.746, 1.82, 18.987], [6.106, 9.151, 15.235], [8.222, 0.176, 18.443], [3.139, 3.613, 20.562], [3.189, 5.365, 22.517], [3.186, 1.868, 22.524], [9.805, 5.359, 21.049], [9.834, 7.15, 17.098], [2.345, 4.378, 14.248], [9.629, 2.036, 18.892], [9.801, 8.862, 21.053], [7.137, 0.105, 22.153], [8.74, 9.17, 15.822], [5.995, 5.359, 22.572], [4.556, 5.362, 21.044], [9.562, 5.345, 18.974], [0.417, 3.61, 20.764], [1.76, 8.661, 18.129], [9.744, 0.526, 17.105], [1.893, 3.613, 22.151], [4.551, 8.863, 21.051], [5.99, 8.858, 22.579], [3.138, 0.119, 20.569], [7.041, 5.494, 18.834], [2.049, 9.875, 13.876], [10.351, 4.552, 13.531], [8.428, 6.244, 12.739], [3.791, 2.897, 16.678], [5.013, 5.325, 14.98], [7.723, 4.392, 14.317], [4.078, 7.36, 16.733], [7.732, 0.27, 13.891], [3.293, 6.543, 14.891], [0.545, 1.734, 17.749], [5.732, 2.114, 11.888]]}, "run_times": ["melt and quench of 2 cells with the learned potential PET-MAD, 64 runs (156 atoms): 1,928 to 7,287 s each on 4 vCPUs (AMD EPYC, Intel Xeon).", "r²SCAN relaxation, 128 runs (156 atoms): 80 to 894 s each on 16 vCPUs (AMD EPYC, Intel Xeon).", "HSE06 single point, 4 runs (156 atoms): 507 to 569 s each on 16 vCPUs (AMD EPYC)."]}